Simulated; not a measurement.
{"formula": "Au2Zn3Ga", "space_group": "Pmc2_1", "property": "plasma frequency and Fermi velocity", "method": {"name": "r²SCAN", "program": "The DFT code and BoltzTraP2 26.3.1", "known_error": "In our tests on 28 metals, its plasma frequencies missed the measured ones by 13% in the median and were mostly too high, most of all in the magnets Fe and FeSn, at 1.7 and 2.6 times the measured."}, "notes": ["BoltzTraP2 interpolated the bands from 3200 irreducible k-points. The sums over the Fermi surface are at 300 K, without spin–orbit coupling. The plasma frequency is Drude's, unscreened. All electrons are taken to have one mean free path λ, which isn't calculated. Correlations that make electrons heavier are left out."], "structure": {"cell": {"a": 3.333, "b": 8.622, "c": 6.829}, "sites": [["Au", "2a", 0, 0.1161, 0], ["Au", "2b", 0.5, 0.3837, 0.4643], ["Zn", "2a", 0, 0.176, 0.6183], ["Zn", "2a", 0, 0.4146, 0.1568], ["Zn", "2b", 0.5, 0.3298, 0.8546], ["Ga", "2b", 0.5, 0.0979, 0.3064]], "relaxed_in": "r²SCAN", "starting_structure": "a calculated one from the Alexandria database"}, "values": {"plasma_frequency_eV": 5.84, "rms_fermi_velocity_1e5_m_per_s": 8.96, "resistivity_times_mean_free_path_1e-16_ohm_m2": 13.8, "lowest_plasma_frequency_eV": 5.18, "highest_plasma_frequency_eV": 6.43, "resistivity_times_mean_free_path_along_best_axis_1e-16_ohm_m2": 11.6, "resistivity_times_mean_free_path_along_worst_axis_1e-16_ohm_m2": 17.0}, "ground_state": {"method": "r²SCAN", "program": "dft", "energy_above_hull_meV_per_atom": 50, "magnetic_order": "none"}, "notes_on_the_results": {"notes": ["The plasma frequency is 6.43 eV along c, 5.84 along a and 5.18 along b, with a root mean square of 5.84. On their own k-mesh, these sums have 0.27 states per eV and atom at the Fermi level.", "The resistivity times λ is 11.6 × 10⁻¹⁶ Ω m² along c, 13.6 along a and 17.0 along b, with a harmonic mean of 13.8."]}, "run_times": {"this_property": ["r²SCAN single point with band energies, 13 runs (12 atoms, 240 k-points): from 14 s (bands at 75 k-points) to 51 s (bands at 800 k-points) on 16 vCPUs (AMD EPYC), summing to 8.6 min.", "BoltzTraP2, band interpolation and Boltzmann transport, 4 runs (12 atoms): from 12 s (7 bands, 75 irreducible k-points) to 25 s (8 bands, 475 irreducible k-points) on 4 vCPUs (AMD EPYC), summing to 69 s.", "BoltzTraP2, band interpolation and Boltzmann transport (12 atoms, 8 bands, 3,200 irreducible k-points): 47 s on 32 vCPUs (Intel Xeon).", "Together these used 2.8 vCPU-hours."]}}